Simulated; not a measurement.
{"formula": "La3CI5", "space_group": "P-1", "property": "refractive index and optical absorption", "method": {"name": "r²SCAN+rVV10 by independent particles, moved to HSE06's gap, without excitons, local fields, phonons or spin–orbit coupling", "program": "dft", "known_error": "In our tests on 54 crystals with direct gaps over 1.2 eV, it missed the refractive index measured below the gap by 3% on average, while Abbe numbers were about a quarter too high, and absorption near the edge was often only half the measured."}, "notes": ["Coordinates of k are in the reciprocal axes of the conventional cell."], "caution": "Some of these results are doubtful; see the notes after them.", "structure": {"cell": {"a": 7.971, "b": 9.7, "c": 9.773, "alpha": 107.71, "beta": 97.35, "gamma": 105.31}, "sites": [["La", "2i", 0.0271, 0.2252, 0.4204], ["La", "2i", 0.1072, 0.5389, 0.2705], ["La", "2i", 0.3842, 0.641, 0.6865], ["C", "2i", 0.0882, 0.5312, 0.5419], ["I", "2i", 0.0921, 0.8743, 0.3134], ["I", "2i", 0.1783, 0.2213, 0.1307], ["I", "2i", 0.2665, 0.5874, 0.9712], ["I", "2i", 0.3604, 0.9731, 0.782], ["I", "2i", 0.4531, 0.3042, 0.5943]], "relaxed_in": "r²SCAN+rVV10", "starting_structure": "a calculated one from the Materials Project"}, "values": {"refractive_index_at_long_wavelengths": 2.78, "electronic_permittivity": 7.74, "refractive_index_at_589_nm": 2.49, "refractive_index_at_589_nm_by_polarisation": {"at 41° from a": 2.12, "at 13° from b": 2.48, "at 58° from c": 2.95}, "birefringence_at_long_wavelengths": 0.213, "birefringence_at_589_nm": 0.829, "abbe_number": null, "onset_of_direct_absorption_at_1_per_μm_eV": 0.69, "onset_above_band_gap_eV": 0.14, "onset_of_direct_absorption_at_10_per_μm_eV": 1.23, "direct_absorption_at_589_nm_per_μm": 16, "efficiency_of_an_ideal_solar_cell_0.5_μm_thick_by_direct_absorption_percent": 15.2}, "ground_state": {"method": "r²SCAN+rVV10", "program": "dft", "energy_above_hull_meV_per_atom": 2, "magnetic_order": "none"}, "notes_on_the_results": {"notes": ["Every transition is moved up by 0.33 eV, which makes the least direct gap 0.66 eV, as in HSE06. The band gap in HSE06 is 0.55 eV, and without phonons nothing is absorbed between the two.", "The transition across r²SCAN+rVV10's least direct gap, at the zone-boundary point k = (0.5, −0.5, 0), is weak: its Kane energy 2|p|²/m is 0.07 eV, as a mean over polarisations. No transition at that point up to 3.0 eV higher has a mean Kane energy of 1 eV.", "Some polarisation reaches 1 per μm at 0.66 eV, and each has done so by 1.10 eV. But they don't all reach it at once until 1.43 eV.", "Up to 8 eV, the mean ε₂, smoothed by 0.1 eV, has 5 peaks, of which the lowest in energy and the most prominent are 2.2 at 0.9 eV, 5.4 at 1.4 eV, 2.8 at 2.1 eV and 6.4 at 2.6 eV.", "Light of 589 nm lies above the direct gap, so the index there is the real part of a complex one, which we haven't tested and which can change fast with the wavelength. The mean index rises by 0.5354 from 656 to 486 nm, for an Abbe number of 2.8, which doesn't count, since the crystal absorbs at or near those wavelengths.", "Sunlight (AM1.5G) offers 64.9 mA/cm² above the band gap of 0.55 eV, of which a film 500 nm thick on a mirror, with no reflection at its front, absorbs 58.5 by direct transitions. With only the radiative loss of a perfect absorber with that gap, a film's efficiency would be 15.2%.", "Local fields, which are strong in a molecule or a molecular ion, would lower the index most along its bonds, and can halve the birefringence. If p, d or f levels of I form a band edge, spin–orbit coupling mixes them, which can brighten a weak or forbidden transition, though not one that parity forbids, and can shrink the spread between polarisations. r²SCAN+rVV10 misplaces the f levels of La, so the transitions from or to them are unreliable.", "Where absorption is strong near so narrow a direct gap, a small error in that gap changes the index greatly, even at long wavelengths. So the index, the permittivity and any birefringence may be far off.", "The onsets share the error of HSE06's gap. In our tests on 27 semiconductors to which it gave under 1 eV, HSE06 missed the measured gap by 0.2 eV on average.", "The remaining notes are on the crystal's structure and ground state.", "In r²SCAN+rVV10, a gap as narrow as this crystal's is often half the real one, or less."]}, "run_times": {"this_property": ["HSE06 single point with band energies, 2 runs (18 atoms, 18 k-points, bands at 7 k-points): 48 to 58 s each on 32 vCPUs (AMD EPYC).", "r²SCAN+rVV10 single point with independent-particle optics (18 atoms, 60 k-points, 308 bands, k·p interpolation between the k-points): 2.0 min on 16 vCPUs (AMD EPYC).", "r²SCAN+rVV10 single point with independent-particle optics (18 atoms, 60 k-points, 1 k-point for the optics, 97 empty bands): 52 s on 16 vCPUs (AMD EPYC).", "Together these used 1.7 vCPU-hours."]}}